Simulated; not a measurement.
{"series": "Ions by the loss of H from SiH2BrX, in the gas", "what_changes": "the ligand X", "about": "These values are gathered from the members' own records, and the series may have further members that aren't given here. A pair of members is compared in the methods that have both. The methods disagree on it if two put it in opposite orders, each by more than any stated margin, and it's otherwise too close to tell if one is within that margin. Signs are counted likewise. A percentage is null where the mean size is within the margin. Agreement between methods doesn't show that they're right.", "quantities": [{"quantity": "the threshold at 0 K of dissociative attachment, with the electron on what is lost, in eV", "methods_and_checks": ["A threshold is the least energy that an electron has to bring for the parts at rest, with no barrier or resonance calculated, and a negative one means that the step gives out energy. Single points in PySCF, in a triple-zeta basis with diffuse functions (quadruple zeta for CCSD(T)), on ωB97X-D3(BJ) structures, with a shared spin–orbit shift and, unless the value is vertical, zero-point energy. A member may never have been made. Each ion has the lowest form that any start reached. Other isomers weren't searched for, and may lie lower. Thresholds of attachment aren't checked against measurements."], "members": [{"member": "e⁻ + SiH2FBr → SiHFBr + H⁻ (X = F)", "ωB97M-V": 3.19, "PBE0-D3(BJ)": 3.14, "r²SCAN-D4": 3.05, "B2GP-PLYP-D3(BJ)": 3.34, "CCSD(T)": 3.25}, {"member": "e⁻ + SiH2ClBr → SiHClBr + H⁻ (X = Cl)", "ωB97M-V": 3.1, "PBE0-D3(BJ)": 3.04, "r²SCAN-D4": 2.95, "B2GP-PLYP-D3(BJ)": 3.24, "CCSD(T)": 3.15}, {"member": "e⁻ + SiH2BrI → SiHBrI + H⁻ (X = I)", "ωB97M-V": 3.0, "PBE0-D3(BJ)": 2.94, "r²SCAN-D4": 2.85, "B2GP-PLYP-D3(BJ)": 3.13, "CCSD(T)": 3.03}], "agreement": {"margin": 0.05, "all methods": {"on_each_member's_sign": {"agree": 3, "disagree": 0}, "on_each_pair's_order": {"agree": 3, "disagree": 0}}, "PBE0-D3(BJ) against ωB97M-V": {"on_each_member's_sign": {"agree": 3, "disagree": 0}, "on_each_pair's_order": {"agree": 3, "disagree": 0}, "mean_difference": -0.0567, "mean_absolute_difference_as_percent_of_the_mean_size": 1.8, "mean_absolute_difference_in_changes_between_members_as_percent_of_their_mean_size": 5.3}, "r²SCAN-D4 against ωB97M-V": {"on_each_member's_sign": {"agree": 3, "disagree": 0}, "on_each_pair's_order": {"agree": 3, "disagree": 0}, "mean_difference": -0.147, "mean_absolute_difference_as_percent_of_the_mean_size": 4.7, "mean_absolute_difference_in_changes_between_members_as_percent_of_their_mean_size": 5.3}, "B2GP-PLYP-D3(BJ) against ωB97M-V": {"on_each_member's_sign": {"agree": 3, "disagree": 0}, "on_each_pair's_order": {"agree": 3, "disagree": 0}, "mean_difference": 0.14, "mean_absolute_difference_as_percent_of_the_mean_size": 4.5, "mean_absolute_difference_in_changes_between_members_as_percent_of_their_mean_size": 10.5}, "CCSD(T) against ωB97M-V": {"on_each_member's_sign": {"agree": 3, "disagree": 0}, "on_each_pair's_order": {"agree": 3, "disagree": 0}, "mean_difference": 0.0467, "mean_absolute_difference_as_percent_of_the_mean_size": 1.5, "mean_absolute_difference_in_changes_between_members_as_percent_of_their_mean_size": 15.8}}}, {"quantity": "the threshold at 0 K of dissociative ionisation, in eV", "methods_and_checks": ["A threshold is the least energy that an electron has to bring for the parts at rest, with no barrier or resonance calculated, and a negative one means that the step gives out energy. Single points in PySCF, in a triple-zeta basis with diffuse functions (quadruple zeta for CCSD(T)), on ωB97X-D3(BJ) structures, with a shared spin–orbit shift and, unless the value is vertical, zero-point energy. A member may never have been made. Each ion has the lowest form that any start reached. Other isomers weren't searched for, and may lie lower. The check that follows covers only the members that are marked as within it. On 16 measured thresholds of dissociative ionisation (of halomethanes, three hydrides and three carbonyls), ωB97M-V is off by a mean of 0.25 eV (2.1%), which passes the limit of 3% that was set beforehand, as do its trends."], "members": [{"member": "e⁻ + SiH2FBr → SiHFBr⁺ + H + 2 e⁻ (X = F)", "ωB97M-V": 11.77, "PBE0-D3(BJ)": 11.75, "r²SCAN-D4": 11.79, "B2GP-PLYP-D3(BJ)": 11.74, "CCSD(T)": 11.86}, {"member": "e⁻ + SiH2ClBr → SiHClBr⁺ + H + 2 e⁻ (X = Cl)", "ωB97M-V": 11.47, "PBE0-D3(BJ)": 11.43, "r²SCAN-D4": 11.46, "B2GP-PLYP-D3(BJ)": 11.42, "CCSD(T)": 11.56}, {"member": "e⁻ + SiH2BrI → SiHBrI⁺ + H + 2 e⁻ (X = I)", "ωB97M-V": 11.2, "PBE0-D3(BJ)": 11.11, "r²SCAN-D4": 11.13, "B2GP-PLYP-D3(BJ)": 11.08, "CCSD(T)": 11.22}], "agreement": {"margin": 0.05, "all methods": {"on_each_member's_sign": {"agree": 3, "disagree": 0}, "on_each_pair's_order": {"agree": 3, "disagree": 0}}, "PBE0-D3(BJ) against ωB97M-V": {"on_each_member's_sign": {"agree": 3, "disagree": 0}, "on_each_pair's_order": {"agree": 3, "disagree": 0}, "mean_difference": -0.05, "mean_absolute_difference_as_percent_of_the_mean_size": 0.4, "mean_absolute_difference_in_changes_between_members_as_percent_of_their_mean_size": 12.3}, "r²SCAN-D4 against ωB97M-V": {"on_each_member's_sign": {"agree": 3, "disagree": 0}, "on_each_pair's_order": {"agree": 3, "disagree": 0}, "mean_difference": -0.02, "mean_absolute_difference_as_percent_of_the_mean_size": 0.3, "mean_absolute_difference_in_changes_between_members_as_percent_of_their_mean_size": 15.8}, "B2GP-PLYP-D3(BJ) against ωB97M-V": {"on_each_member's_sign": {"agree": 3, "disagree": 0}, "on_each_pair's_order": {"agree": 3, "disagree": 0}, "mean_difference": -0.0667, "mean_absolute_difference_as_percent_of_the_mean_size": 0.6, "mean_absolute_difference_in_changes_between_members_as_percent_of_their_mean_size": 15.8}, "CCSD(T) against ωB97M-V": {"on_each_member's_sign": {"agree": 3, "disagree": 0}, "on_each_pair's_order": {"agree": 3, "disagree": 0}, "mean_difference": 0.0667, "mean_absolute_difference_as_percent_of_the_mean_size": 0.6, "mean_absolute_difference_in_changes_between_members_as_percent_of_their_mean_size": 12.3}}}, {"quantity": "the threshold at 0 K of dissociative attachment, with the electron on what remains, in eV", "methods_and_checks": ["A threshold is the least energy that an electron has to bring for the parts at rest, with no barrier or resonance calculated, and a negative one means that the step gives out energy. Single points in PySCF, in a triple-zeta basis with diffuse functions (quadruple zeta for CCSD(T)), on ωB97X-D3(BJ) structures, with a shared spin–orbit shift and, unless the value is vertical, zero-point energy. A member may never have been made. Each ion has the lowest form that any start reached. Other isomers weren't searched for, and may lie lower. Thresholds of attachment aren't checked against measurements."], "members": [{"member": "e⁻ + SiH2FBr → SiHFBr⁻ + H (X = F)", "ωB97M-V": 1.65, "PBE0-D3(BJ)": 1.63, "r²SCAN-D4": 1.73, "B2GP-PLYP-D3(BJ)": 1.74, "CCSD(T)": 1.75}, {"member": "e⁻ + SiH2ClBr → SiHClBr⁻ + H (X = Cl)", "ωB97M-V": 1.32, "PBE0-D3(BJ)": 1.29, "r²SCAN-D4": 1.38, "B2GP-PLYP-D3(BJ)": 1.38, "CCSD(T)": 1.4}, {"member": "e⁻ + SiH2BrI → SiHBrI⁻ + H (X = I)", "ωB97M-V": 0.99, "PBE0-D3(BJ)": 0.97, "r²SCAN-D4": 1.04, "B2GP-PLYP-D3(BJ)": 1.05, "CCSD(T)": 1.06}], "agreement": {"margin": 0.05, "all methods": {"on_each_member's_sign": {"agree": 3, "disagree": 0}, "on_each_pair's_order": {"agree": 3, "disagree": 0}}, "PBE0-D3(BJ) against ωB97M-V": {"on_each_member's_sign": {"agree": 3, "disagree": 0}, "on_each_pair's_order": {"agree": 3, "disagree": 0}, "mean_difference": -0.0233, "mean_absolute_difference_as_percent_of_the_mean_size": 1.8, "mean_absolute_difference_in_changes_between_members_as_percent_of_their_mean_size": 1.5}, "r²SCAN-D4 against ωB97M-V": {"on_each_member's_sign": {"agree": 3, "disagree": 0}, "on_each_pair's_order": {"agree": 3, "disagree": 0}, "mean_difference": 0.0633, "mean_absolute_difference_as_percent_of_the_mean_size": 4.8, "mean_absolute_difference_in_changes_between_members_as_percent_of_their_mean_size": 4.5}, "B2GP-PLYP-D3(BJ) against ωB97M-V": {"on_each_member's_sign": {"agree": 3, "disagree": 0}, "on_each_pair's_order": {"agree": 3, "disagree": 0}, "mean_difference": 0.07, "mean_absolute_difference_as_percent_of_the_mean_size": 5.3, "mean_absolute_difference_in_changes_between_members_as_percent_of_their_mean_size": 4.5}, "CCSD(T) against ωB97M-V": {"on_each_member's_sign": {"agree": 3, "disagree": 0}, "on_each_pair's_order": {"agree": 3, "disagree": 0}, "mean_difference": 0.0833, "mean_absolute_difference_as_percent_of_the_mean_size": 6.3, "mean_absolute_difference_in_changes_between_members_as_percent_of_their_mean_size": 4.5}}}]}